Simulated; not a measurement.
{"formula": "CuNi3Se8", "space_group": "C2/m", "property": "orbital make-up of the electronic states", "method": {"name": "r²SCAN, with Löwdin's projections of the states", "program": "our DFT code", "known_error": "In our tests on 61 crystals, our DFT code and VASP agreed within 0.05 eV on a centre and 1 point on a share nine times in ten, but another choice of orbitals often changes a share by 10 to 60% of itself, and typically moves a centre by 0.1 eV, or by 0.3 for an early metal's d and 0.7 for a metal's p."}, "notes": ["Our DFT code projects the states on free atoms' orbitals, made orthogonal by Löwdin's method, and our own script averages over energy, so counts and shares are approximate.", "A shell's centre is the mean energy of the middle 80% of its filled states, over all its element's atoms, and its marks are the means around their 10% and 90% points. Its count includes its share of the bonds, so a formally empty shell has one too.", "Energies are from the Fermi level, and states are counted down to −12 eV, or −17 for Se 4p. A shell may have gaps between its marks, so its centre is a mean and needn't be a level. Weight in a distant band can pull a mark far out, and the centre too.", "Densities of states are of both spins, and are converged to about 5%, except beside narrow peaks and in dips. Those at the Fermi level are averaged over about 0.1 eV, so beside a steep edge they take in its tail.", "The rest of the states lies in shells that aren't named, such as most elements' outer s, or in no orbital, as between the atoms. Most metals' empty p shells aren't projected on, so their neighbours' counts and shares take in part of that weight.", "These states are calculated without spin–orbit coupling, which would split Se 4p."], "values": {"filled_shells": {"Cu 3d": {"electrons_per_atom": 9.5, "centre_eV": -3.58, "lower_mark_eV": -4.9, "upper_mark_eV": -2.3}, "Ni 3d": {"electrons_per_atom": 8.6, "centre_eV": -2.77, "lower_mark_eV": -4.4, "upper_mark_eV": -1.6}, "Se 4p": {"electrons_per_atom": 4.3, "centre_eV": -3.7, "lower_mark_eV": -6.1, "upper_mark_eV": -1.0}}, "states_at_the_fermi_level_per_eV_per_atom": 0.43, "mean_states_per_eV_per_atom_in_ranges_from_the_fermi_level": {"−1.5 to 0 eV": 0.47, "−0.3 to 0 eV": 0.41, "0 to 0.3 eV": 0.52, "0 to 1.5 eV": 0.7}, "shares_at_the_fermi_level_percent": {"Se 4p": 63, "Ni 3d": 27, "Cu 3d": 5, "the rest": 5}, "states_at_the_fermi_level_per_eV_per_atom_of_its_element": {"Cu 3d": 0.26, "Ni 3d": 0.47, "Se 4p": 0.41}}, "structure": {"cell": {"a": 10.002, "b": 7.117, "c": 7.821, "beta": 126.18}, "sites": [["Cu", "2a", 0, 0, 0], ["Ni", "2b", 0, 0.5, 0], ["Ni", "4f", 0.25, 0.25, 0.5], ["Se", "4i", 0.0499, 0, 0.3793], ["Se", "4i", 0.4499, 0, 0.6535], ["Se", "8j", 0.1962, 0.2503, 0.1594]], "relaxed_in": "r²SCAN", "starting_structure": "a calculated one from the Alexandria database"}, "ground_state": {"method": "r²SCAN", "program": "our DFT code", "energy_above_hull_meV_per_atom": 38, "magnetic_order": "none"}, "notes_on_the_results": {"notes": ["Within 1.5 eV of the Fermi level the density of states, per eV and atom and averaged over about 0.1 eV, is highest (0.89) at +1.20 eV. Within 1.5 eV of the Fermi level it is lowest (0.29) at −0.55 eV."]}, "run_times": {"this_property": ["Our DFT code, r²SCAN single point with density of states (12 atoms, 7×7×7 k-mesh, 13×13×13 k-mesh for the density of states): 85 s on 16 vCPUs (AMD EPYC)."]}}